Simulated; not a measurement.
{"formula": "Cr2Ni9Ir", "space_group": "P-1", "property": "orbital make-up of the electronic states", "method": {"name": "r²SCAN, with Löwdin's projections of the states", "program": "our DFT code", "known_error": "In our tests on 61 crystals, our DFT code and VASP agreed within 0.05 eV on a centre and 1 point on a share nine times in ten, but another choice of orbitals often changes a share by 10 to 60% of itself, and typically moves a centre by 0.1 eV, or by 0.3 for an early metal's d and 0.7 for a metal's p."}, "notes": ["Our DFT code projects the states on free atoms' orbitals, made orthogonal by Löwdin's method, and our own script averages over energy, so counts and shares are approximate.", "A shell's centre is the mean energy of the middle 80% of its filled states, over all its element's atoms, and its marks are the means around their 10% and 90% points. Its count includes its share of the bonds, so a formally empty shell has one too.", "Energies are from the Fermi level, and states are counted down to −12 eV, or −17 for Cr 3d. A shell may have gaps between its marks, so its centre is a mean and needn't be a level. Weight in a distant band can pull a mark far out, and the centre too.", "Densities of states are of both spins, and are converged to about 5%, except beside narrow peaks and in dips. Those at the Fermi level are averaged over about 0.1 eV, so beside a steep edge they take in its tail.", "The rest of the states lies in shells that aren't named, such as most elements' outer s, or in no orbital, as between the atoms. Most metals' empty p shells aren't projected on, so their neighbours' counts and shares take in part of that weight.", "These states are calculated without spin–orbit coupling, which would split Ir 5d.", "The remaining notes are on the crystal's structure and ground state.", "r²SCAN puts the magnetic metals Cr, Fe and Co too low in energy beside many of their compounds, so one that has been made can seem unstable, most of all where that element is among its competing phases.", "r²SCAN can give a metal moments that are too large, or that the real one lacks, and can choose the wrong order."], "structure": {"cell": {"a": 4.355, "b": 5.621, "c": 6.151, "alpha": 111.25, "beta": 90.02, "gamma": 104.98}, "sites": [["Cr", "2i", 0.4158, 0.7474, 0.9191], ["Ni", "1a", 0, 0, 0], ["Ni", "2i", 0.0821, 0.7524, 0.5851], ["Ni", "2i", 0.1649, 0.5032, 0.166], ["Ni", "2i", 0.2452, 0.2407, 0.7515], ["Ni", "2i", 0.3285, 0.9965, 0.3377], ["Ir", "1h", 0.5, 0.5, 0.5]], "relaxed_in": "r²SCAN", "starting_structure": "a calculated one from the Alexandria database"}, "values": {"filled_shells": {"Cr 3d": {"electrons_per_atom": 5.1, "centre_eV": -2.35, "lower_mark_eV": -4.8, "upper_mark_eV": -0.4}, "Ni 3d": {"electrons_per_atom": 8.8, "centre_eV": -2.19, "lower_mark_eV": -4.1, "upper_mark_eV": -0.6}, "Ir 5d": {"electrons_per_atom": 8.0, "centre_eV": -3.8, "lower_mark_eV": -5.5, "upper_mark_eV": -0.8}}, "states_at_the_fermi_level_per_eV_per_atom": 1.17, "mean_states_per_eV_per_atom_in_ranges_from_the_fermi_level": {"−1.5 to 0 eV": 1.74, "−0.3 to 0 eV": 1.25, "0 to 0.3 eV": 1.1, "0 to 1.5 eV": 0.68}, "shares_at_the_fermi_level_percent": {"Ni 3d": 71, "Cr 3d": 16, "Ir 5d": 7, "the rest": 6}, "states_at_the_fermi_level_per_eV_per_atom_of_its_element": {"Cr 3d": 1.12, "Ni 3d": 1.11, "Ir 5d": 0.94}}, "ground_state": {"method": "r²SCAN", "program": "our DFT code", "energy_above_hull_meV_per_atom": 63, "magnetic_order": "ferrimagnetic"}, "notes_on_the_results": {"notes": ["Within 1.5 eV of the Fermi level the density of states, per eV and atom and averaged over about 0.1 eV, is highest (2.37) at the lower end of that range. Within 1.5 eV of the Fermi level it is lowest (0.32) at +1.15 eV."]}, "run_times": {"this_property": ["Our DFT code, r²SCAN single point with density of states (24 atoms, 180 k-points, 1,296-point k-mesh for the density of states, spin-polarised): 9.7 min on 16 vCPUs (AMD EPYC)."]}}